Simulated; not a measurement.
{"formula": "Ge4Se3S", "space_group": "P-1", "property": "relaxed structure and formation energy", "method": {"name": "r²SCAN+rVV10", "program": "dft", "known_error": "On layered crystals in our tests, it missed measured formation enthalpies by 0.08 eV per atom and volumes by 1.9% on average. Its competing phases and elements may have used one too. Put on one zero, their energies agreed within 0.13 meV per atom in nine of ten, but about one magnetic run in fifty ended in another state."}, "notes": ["A learned potential took the relaxation's first steps, and DFT finished it. No distortion of lower symmetry was looked for, except any that an order of spins or orbitals brings, so the crystal may be unstable against one.", "The hull is built from a list of measured and predicted phases of these elements, in the same method. Most of those were relaxed by a learned potential and then loosely by DFT, which in a few left the potential's cell as it was.", "A label such as Ge1 counts that element's sites, in the structure's order.", "The formation energy is relative to diamond Ge, trigonal Se and orthorhombic S₈.", "The gap in r²SCAN+rVV10 is typically 20 to 30% too narrow, by our tests."], "values": {"formation_energy_eV_per_atom": -0.226, "energy_above_hull_meV_per_atom": 31, "cohesive_energy_eV_per_atom": 3.65, "band_gap_eV": 1.11, "gap_is_direct": true, "least_direct_gap_eV": 1.11, "density_g_per_cm3": 5.04, "volume_Å3_per_atom": 23.03, "magnetic_order": "none", "dimensions_of_bonding": 2, "is_polar": false, "nearest_neighbours_Å": {"Ge–S": 2.43, "Ge–Se": 2.55}, "neighbours": {"Ge1": "3 Se at 2.55 Å [GeSe₃ trigonal pyramid]", "Ge2, Ge3 and Ge4": "1 S at 2.43 to 2.44 Å and 2 Se at 2.55 to 2.57 Å [GeSSe₂ trigonal pyramid]", "Se1, Se2 and Se3": "3 Ge at 2.55 to 2.57 Å", "S": "3 Ge (1 at 2.43 and 2 at 2.44 Å)"}, "shortest_distances_of_other_pairs_Å": {"Ge–Ge": 3.36}, "lowest_mixture_of_other_formulas": [{"formula": "GeSe", "space_group": "R-3m", "share_of_atoms": 0.75, "formation_energy_eV_per_atom": -0.242, "structure_is_from": "Alexandria"}, {"formula": "GeS2", "space_group": "I-42d", "share_of_atoms": 0.188, "formation_energy_eV_per_atom": -0.399, "structure_is_from": "the Materials Project"}, {"formula": "Ge", "share_of_atoms": 0.062}], "energy_above_that_mixture_meV_per_atom": 31}, "measured": ["Measured on GeS0.25Se0.75 (alloy, Pnma): band gap 1.27 eV (nanostructure, diffuse reflectance)."], "structure": {"cell": {"a": 5.877, "b": 5.877, "c": 11.481, "alpha": 101.78, "beta": 102.24, "gamma": 100.62}, "sites": [["Ge", "2i", 0.1279, 0.2457, 0.1247], ["Ge", "2i", 0.2415, 0.6162, 0.6207], ["Ge", "2i", 0.244, 0.8698, 0.3799], ["Ge", "2i", 0.3624, 0.255, 0.8678], ["Se", "2i", 0.2074, 0.6968, 0.1511], ["Se", "2i", 0.2975, 0.8065, 0.8499], ["Se", "2i", 0.3034, 0.2988, 0.3547], ["S", "2i", 0.1889, 0.2113, 0.6501]], "relaxed_in": "r²SCAN+rVV10", "before_relaxation": {"source": "an ordered model of a disordered alloy, made by putting other elements into a structure from the Materials Project or the Crystallography Open Database and relaxing it with the learned potential PET-OMat", "space_group": "P-1", "cell": {"a": 5.943, "b": 5.944, "c": 11.816, "alpha": 101.43, "beta": 102.24, "gamma": 100.55}, "sites": [["Ge", "2i", 0.131, 0.2467, 0.1294], ["Ge", "2i", 0.2394, 0.6169, 0.6234], ["Ge", "2i", 0.2418, 0.8641, 0.3754], ["Ge", "2i", 0.3611, 0.2548, 0.8654], ["Se", "2i", 0.204, 0.6989, 0.1506], ["Se", "2i", 0.2984, 0.8046, 0.8491], ["Se", "2i", 0.3044, 0.3, 0.3558], ["S", "2i", 0.1911, 0.2108, 0.6515]]}}, "notes_on_the_results": {"notes": ["Through its 3 Se, Ge1 shares corners with 6 Ge (Ge–Se–Ge 95 to 105°). Through their 2 Se and 1 S, Ge2 to Ge4 each share corners with 6 Ge (Ge–S/Se–Ge 95 to 107°).", "The strongest bonds, judged by their lengths, form layers, and the shortest contact between those is Ge–Ge at 3.36 Å.", "The GeSe in the mixture lies 29 meV per atom below a measured form, which is in space group Pnma (COD 1528768).", "Another structure of this formula, one from Alexandria in space group Pmn2_1, whose strongest bonds, judged by their lengths, form a three-dimensional network, lies 45 meV per atom above the crystal.", "No moments survive from a start with parallel spins.", "The band gap is direct, at Γ."]}, "run_times": {"relaxation_and_ground_state": ["The learned potential PET-MAD, first guess at the structure, which DFT may not use (16 atoms): 11 s on 4 vCPUs (AMD EPYC).", "r²SCAN+rVV10 single point (16 atoms, 30 k-points, spin-polarised): 13 s on 16 vCPUs (Intel Xeon).", "r²SCAN+rVV10 relaxation, 2 runs (16 atoms): 15 s (30 k-points, 10 steps) and 34 s (140 k-points, 6 steps) on 16 vCPUs (AMD EPYC).", "r²SCAN+rVV10 single point with band energies, 3 runs (16 atoms, 32 k-points): from 27 s (bands at 30 k-points) to 40 s (bands at 133 k-points) on 4 vCPUs, summing to 1.7 min.", "Together these used 24 vCPU-minutes."]}}